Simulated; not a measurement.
{"formula": "Tl2U3NpO12", "space_group": "R-3m", "property": "relaxed structure and formation energy", "method": {"name": "r²SCAN+U (U = 1 eV on uranium and 1 eV on Np)", "program": "dft", "known_error": "On 18 oxides and halides of Np and Pu in our tests, each left out of the fit of its elements' energies, it missed measured formation enthalpies by 0.04 eV per atom on average, but, partly against estimated enthalpies, it put some halides 0.05 to 0.27 too low."}, "notes": ["A learned potential took the relaxation's first steps, and DFT finished it. No distortion of lower symmetry was looked for, except any that an order of spins or orbitals brings, so the crystal may be unstable against one.", "The values with spin–orbit coupling rest on a further run, with no atom moved and the spins started along c. All the others leave it out.", "The hull is built from a list of measured and predicted phases of these elements, in the same method. Most of those were relaxed by a learned potential and then loosely by DFT, which in a few left the potential's cell as it was.", "The energies of the metals with a U, and of O₂, F₂ and Cl₂, each have a shift that is fitted to measured formation enthalpies.", "A label such as O1 counts that element's sites, in the structure's order.", "Our list of phases has no other structure of this formula, so none was compared.", "The moments on neptunium are the spins alone, without the orbital moment, which opposes the spin and is usually as large or larger. The real moments on neptunium, and their order, may be quite different, or they may vanish.", "Uranium and neptunium have no stable isotopes, so this crystal is radioactive.", "The formation energy isn't corrected for spin–orbit coupling.", "In our tests on UO₂, CeO₂ and CeF₃, the gap in r²SCAN+U was about 1 to 3 eV too narrow (against the measured gaps in Chen and Kaltsoyannis, J. Phys. Chem. C 126, 11426, 2022; Lukens et al., Chemical Science, 2023; and Itoh et al., Journal of Luminescence, 2009).", "With spin–orbit coupling a gap in r²SCAN+U is usually too narrow, so it needn't be nearer the real one than the gap without.", "r²SCAN+U can choose the wrong magnetic order, or give one to a crystal that really has none."], "caution": "Some of these results are doubtful; see the notes after them.", "structure": {"cell": {"a": 8.045, "c": 19.369}, "sites": [["Tl", "6c", 0, 0, 0.3173], ["U", "9d", 0.5, 0, 0.5], ["Np", "3a", 0, 0, 0], ["O", "18h", 0.1188, 0.8812, 0.1896], ["O", "18h", 0.1317, 0.8683, 0.934]], "relaxed_in": "r²SCAN+U (U = 1 eV on uranium and 1 eV on Np)", "before_relaxation": {"source": "a calculated one from the Alexandria database", "space_group": "R-3m", "cell": {"a": 7.987, "c": 19.446}, "sites": [["Tl", "6c", 0, 0, 0.3234], ["U", "9d", 0.5, 0, 0.5], ["Np", "3a", 0, 0, 0], ["O", "18h", 0.1213, 0.8787, 0.1915], ["O", "18h", 0.1267, 0.8733, 0.9374]]}}, "values": {"formation_energy_eV_per_atom": -2.844, "energy_above_hull_meV_per_atom": 65, "band_gap_eV": 1.52, "gap_is_direct": false, "least_direct_gap_eV": 1.58, "density_g_per_cm3": 7.12, "volume_Å3_per_atom": 20.11, "magnetic_order": "ferromagnetic", "kind_of_order_is_decided_in_this_method": false, "net_moment_μB_per_formula_unit": 3.0, "band_gap_with_spin_orbit_eV": 1.11, "dimensions_of_bonding": 3, "is_polar": false, "nearest_neighbours_Å": {"U–O": 2.01, "Np–O": 2.24, "Tl–O": 2.97}, "neighbours": {"Tl": "6 O (3 at 2.97 and 3 at 2.98 Å)", "U": "6 O (2 at 2.01 and 4 at 2.12 Å) [UO₆ octahedron, angles 85 to 95°]", "Np": "6 O at 2.24 Å [NpO₆ octahedron]", "O1": "2 U at 2.12 Å (143° apart) and 1 Tl at 2.98 Å", "O2": "1 U at 2.01 Å, 1 Np at 2.24 Å and 1 Tl at 2.97 Å"}, "shortest_distances_of_other_pairs_Å": {"Tl–U": 3.73, "U–Np": 3.98}, "lowest_mixture_of_other_formulas": [{"formula": "Tl2U2O7", "space_group": "Imma", "share_of_atoms": 0.611, "formation_energy_eV_per_atom": -2.617, "structure_is_by_analogy": true}, {"formula": "UO3", "space_group": "I4/mmm", "share_of_atoms": 0.222, "formation_energy_eV_per_atom": -3.15, "structure_is_from": "our own calculations"}, {"formula": "NpO2", "space_group": "Fm-3m", "share_of_atoms": 0.167, "formation_energy_eV_per_atom": -3.662, "structure_is_from": "the Materials Project"}], "energy_above_that_mixture_meV_per_atom": 65}, "notes_on_the_results": {"notes": ["Through its 6 O, Tl shares faces with 3 U, and corners with 3 Np. Through its 6 O, U shares faces with 2 Tl, and corners with 4 U (U–O–U 143°) and 2 Np. Through its 6 O, Np shares corners with 6 Tl and 6 U.", "The formation energy is relative to hcp Tl, uranium's fitted energy, Np's fitted energy and O₂'s fitted energy.", "The magnetic order is undecided, since the lowest states are too close to rank with confidence. The spins lie 8.0 Å or more apart and hardly couple, so they would be paramagnetic at all but the lowest temperatures.", "Occupations of the f shells' natural orbitals, out of 1 for each spin, with U = 1 eV on Np and 1 eV on uranium: U, majority 0.34, 0.26, 0.25, 0.16, 0.14, 0.12, 0.00 and minority 0.34, 0.26, 0.25, 0.14, 0.13, 0.12, 0.00; Np, majority 0.99 × 3, 0.14, 0.13 × 2, 0.00 and minority 0.10 × 3, 0.03 × 3, 0.00. These 5f orbitals are found without spin–orbit coupling, which would mix them, so the real states are combinations of them.", "The electrons with a U may settle in several states, and this is the lowest that a search found in this cell.", "The band gap is indirect, from the zone-boundary point k = (0.5, 0, 0.5) to the zone-boundary point k = (0, 0, 1.5). Both edges of the gap belong to the majority spin. The least direct gap within one spin lies at the zone-boundary point k = (0, 0, 1.5). Here k is in the reciprocal axes of the conventional cell."]}, "run_times": {"relaxation_and_ground_state": ["The learned potential PET-OMat, first guess at the structure, which DFT may not use (18 atoms): 9 s on 4 vCPUs (Intel Xeon).", "r²SCAN+U single point, 8 runs: from 24 s (18 atoms, 3×3×3 k-mesh, light settings) to 1.8 min (36 atoms, 16 k-points, spin-polarised, light settings) on 4 vCPUs (Intel Xeon), summing to 7.2 min.", "r²SCAN+U single point, 6 runs: from 35 s (36 atoms, 16 k-points, spin-polarised, light settings) to 3.6 min (36 atoms, 64 k-points, spin-polarised) on 16 vCPUs (Intel Xeon), summing to 7.8 min.", "r²SCAN+U search for the lowest filling of the orbitals, 2 runs (18 atoms, 2×2×2 k-mesh, spin-polarised, light settings): 36 s to 7.1 min each on 4 vCPUs (Intel Xeon).", "r²SCAN+U relaxation, 2 runs (18 atoms): 20 s (5×5×5 k-mesh, 2 steps) and 2.0 min (4×4×4 k-mesh, spin-polarised, 7 steps) on 16 vCPUs.", "r²SCAN+U relaxation (18 atoms, 3×3×3 k-mesh, 8 steps): 3.2 min on 4 vCPUs (Intel Xeon).", "r²SCAN+U single point with band energies, 2 runs (18 atoms, 128 k-points, spin-polarised): 60 s (bands at 42 k-points) and 62 s (bands at 38 k-points) on 16 vCPUs (Intel Xeon).", "r²SCAN+U single point with band energies (18 atoms, 16 k-points, bands at 13 k-points, spin-polarised): 60 s on 4 vCPUs (Intel Xeon).", "r²SCAN+U+SOC single point with band energies, 2 runs (18 atoms, 16 k-points): 2.0 min (bands at 13 k-points) and 5.7 min (with a search for the band edges over many further k-points) on 16 vCPUs (Intel Xeon).", "Together these used 6.6 vCPU-hours."]}}